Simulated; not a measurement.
{"formula": "W2FeIr9", "space_group": "P4/mmm", "property": "Mössbauer parameters", "of": {"nucleus": "193Ir"}, "method": {"name": "r²SCAN", "program": "our DFT code", "known_error": "These runs use our DFT code's usual PAW data, as the ground state did."}, "notes": ["The hyperfine field rests on the calculated magnetic order, leaves out its orbital and dipolar parts, which can be as large, and isn't given as a value. It has hardly been tested at this nucleus, and may be several times off.", "Spin–orbit coupling is left out, which can move the gradients at and beside W and Ir. In our tests it moved some heavy elements' by next to nothing, and Bi's in Bi₂Se₃ by over half.", "The gradients are those of the magnetic state, whose order, uneven filling of the orbitals or slight distortion can give a site a gradient or an asymmetry that the structure's symmetry forbids.", "Where the asymmetry is near 1, the signs and Vzz's axis say little.", "A range runs over a site's atoms, which the magnetic state makes differ.", "The remaining notes are on the crystal's structure and ground state.", "r²SCAN can give a metal moments that are too large, or that the real one lacks, and can choose the wrong order."], "caution": "Some of these results are doubtful; see the notes after them.", "structure": {"cell": {"a": 3.854, "c": 11.562}, "sites": [["W", "2g", 0, 0, 0.3265], ["Fe", "1a", 0, 0, 0], ["Ir", "1c", 0.5, 0.5, 0], ["Ir", "2e", 0, 0.5, 0.5], ["Ir", "2h", 0.5, 0.5, 0.3343], ["Ir", "4i", 0, 0.5, 0.1692]], "relaxed_in": "r²SCAN", "starting_structure": "a calculated one from the Alexandria database"}, "values": {"sites": {"Ir1": {"isomer_shift_mm_per_s": 0.03, "quadrupole_splitting_mm_per_s": -0.9, "Vzz_1e21_V_per_m2": -5.81, "asymmetry": 0.07, "Vzz_axis": "along c", "contact_hyperfine_field_T": null}, "Ir2": {"isomer_shift_mm_per_s": 0.35, "quadrupole_splitting_mm_per_s": {"from": 0.28, "to": 0.3}, "Vzz_1e21_V_per_m2": {"from": 1.61, "to": 1.84}, "asymmetry": {"from": 0.63, "to": 0.86}, "Vzz_axis": "at right angles to c", "contact_hyperfine_field_T": null}, "Ir3": {"isomer_shift_mm_per_s": 0.52, "quadrupole_splitting_mm_per_s": -0.12, "contact_hyperfine_field_T": null}, "Ir4": {"isomer_shift_mm_per_s": 0.44, "quadrupole_splitting_mm_per_s": {"from": -0.52, "to": -0.43}, "Vzz_1e21_V_per_m2": {"from": -3.31, "to": -2.74}, "asymmetry": {"from": 0.26, "to": 0.37}, "Vzz_axis": "at right angles to c", "contact_hyperfine_field_T": null}}, "mean_isomer_shift_mm_per_s": 0.4}, "ground_state": {"method": "r²SCAN", "program": "our DFT code", "energy_above_hull_meV_per_atom": 0, "magnetic_order": "antiferromagnetic"}, "repeats": [{"of": "a Mössbauer calculation", "report": ["Where the record gives no value, any figure that this repeat has for it isn't a value either.", "Mössbauer parameters of ¹⁹³Ir, by VASP in r²SCAN, for the crystal at rest. Every atom is held where it was in our DFT code's calculation of the quadrupole splitting.", "Ir1: quadrupole splitting −1.31 mm/s, from Vzz = −8.52 along c and η = 0.05.", "Ir2: quadrupole splitting +0.41 to +0.43 mm/s, from Vzz = +2.42 to +2.64 at right angles to c and η = 0.64 to 0.76 (a coarser mesh of k-points changes it by 0.04 mm/s).", "Ir3: quadrupole splitting −0.10 mm/s, from Vzz = −0.61 along c and η = 0.61 (a coarser mesh of k-points changes it by 0.03 mm/s).", "Ir4: quadrupole splitting −0.65 to −0.58 mm/s, from Vzz = −4.23 to −3.73 at right angles to c and η = 0.02.", "Vzz is in 10²¹ V/m², and the splitting is for Q = +751 mb.", "Spin–orbit coupling is left out, which can move the gradients at and beside W and Ir.", "By ABINIT in r²SCAN, with every atom held where it was in our DFT code's calculation, the isomer shift of ¹⁹³Ir is −0.03 mm/s at Ir1, +0.33 mm/s at Ir2, +0.51 mm/s at Ir3 and +0.41 mm/s at Ir4, with a mean of +0.37. ABINIT freezes the core electrons, so it has a straight-line calibration of its own, which misses 7 measured sites by 0.18 mm/s on average.", "ABINIT's shift is for our DFT code's structure, and comes from a line of its own, fitted to nearly the same measured crystals. The number of sites follows from the structure, which the repeat holds, so it isn't checked.", "In our repeats of about 150 crystals, VASP's gradients of over 10²¹ V/m² at Os to Hg differed in size from those of our DFT code by a median 19%, and were the larger four times in five."]}], "notes_on_the_results": {"notes": ["The parameters are for atoms at rest. Velocities are for the γ ray of 73 keV. The splitting has the sign of eQVzz, for the ground level's tabulated quadrupole moment Q of +751 mb (Stone, IAEA, INDC(NDS)-0833, 2021). A site's number counts its element's sites in the structure's order.", "At Ir1 the calculation gives a contact hyperfine field of zero.", "At Ir2, a coarser mesh of k-points changes the quadrupole splitting by 0.05 mm/s.", "At Ir2 the calculation gives a contact hyperfine field of size 0.0 to 0.6 T.", "At Ir3, a coarser mesh of k-points changes the quadrupole splitting by 0.04 mm/s.", "So its gradient, in 10²¹ V/m², isn't given as a value: Vzz = −0.73 along c and η = 0.54.", "At Ir3 the calculation gives a contact hyperfine field of zero.", "At Ir4, a coarser mesh of k-points changes the quadrupole splitting by 0.03 mm/s.", "At Ir4 the calculation gives a contact hyperfine field of size 0.0 to 7.4 T.", "By Löwdin's projections in our DFT code, Ir1's d orbitals hold 7.98 electrons, and dxy + dx²−y² − (dxz + dyz)/2 − dz² is +0.08, with z along the axis of Vzz; Ir2's d orbitals hold 7.89 electrons, and dxy + dx²−y² − (dxz + dyz)/2 − dz² is −0.02, with z along the axis of Vzz; Ir4's d orbitals hold 7.90 electrons, and dxy + dx²−y² − (dxz + dyz)/2 − dz² is +0.02, with z along the axis of Vzz. These counts move charge from anions to cations, so they compare only between sites with like neighbours, and to about 0.03 electron. A positive imbalance makes Vzz more positive, but uneven p orbitals, which aren't counted, often outweigh it.", "The isomer shift is against Ir metal, from the density at the nucleus by a straight line that is fitted to the measured shifts of 7 sites. So few sites make the known error itself unsure, and five of them are complex ions, which we calculated in salts of our own choice."]}, "run_times": {"this_property": ["Our DFT code, r²SCAN single point with electric field gradients (24 atoms, 528 k-points, spin-polarised): 8.9 min on 16 vCPUs (Intel Xeon).", "Our DFT code, r²SCAN single point with electric field gradients on a coarser k-mesh as a check (24 atoms, 270 k-points, spin-polarised): 61 s on 16 vCPUs (Intel Xeon).", "Our DFT code, r²SCAN single point (24 atoms, 270 k-points, spin-polarised): 64 s on 16 vCPUs (AMD EPYC).", "Together these used 2.9 vCPU-hours."]}}